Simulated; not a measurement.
{"formula": "C8H17NO2", "space_group": "P2_1", "property": "refractive index and optical absorption", "method": {"name": "r²SCAN+rVV10 by independent particles, moved to HSE06's gap, without excitons, local fields, phonons or spin–orbit coupling", "program": "dft", "known_error": "In our tests on three crystals of molecules or rare-gas atoms the refractive index was 6 to 9% too high, partly because their relaxed cells are denser than the measured ones."}, "notes": ["The onsets rest on HSE06's gap, which is too narrow in such crystals, and leave out excitons, which lower a real edge and so take back much of that error, or reverse it. In our two tests, that gap lay 0.3 and 0.4 eV above the measured edge of absorption.", "Coordinates of k are in the reciprocal axes of the conventional cell.", "The remaining notes are on the crystal's structure and ground state.", "In a crystal of molecules, the gap in r²SCAN+rVV10 was typically 35 to 45% narrower than by G₀W₀ in our tests."], "structure": {"cell": {"a": 5.371, "b": 9.571, "c": 8.259, "beta": 101.58}, "sites": [["C", "2a", 0.0151, 0, 0.2289], ["C", "2a", 0.0671, 0.7567, 0.1342], ["C", "2a", 0.1803, 0.8703, 0.2544], ["C", "2a", 0.3403, 0.8592, 0.7287], ["C", "2a", 0.3641, 0.9072, 0.5546], ["C", "2a", 0.3584, 0.4065, 0.4674], ["C", "2a", 0.4414, 0.9716, 0.8553], ["C", "2a", 0.4753, 0.7213, 0.7792], ["H", "2a", 0.0139, 0.0415, 0.1057], ["H", "2a", 0.0183, 0.8082, 0.453], ["H", "2a", 0.0674, 0.7906, 0.0081], ["H", "2a", 0.0795, 0.0824, 0.3186], ["H", "2a", 0.1299, 0.2374, 0.8563], ["H", "2a", 0.1726, 0.6593, 0.1588], ["H", "2a", 0.1791, 0.4721, 0.764], ["H", "2a", 0.1356, 0.8477, 0.7234], ["H", "2a", 0.2792, 0.7163, 0.433], ["H", "2a", 0.2884, 0.013, 0.5363], ["H", "2a", 0.3195, 0.2355, 0.2032], ["H", "2a", 0.3742, 0.8935, 0.2403], ["H", "2a", 0.3666, 0.0744, 0.8142], ["H", "2a", 0.3516, 0.476, 0.1244], ["H", "2a", 0.39, 0.9482, 0.9738], ["H", "2a", 0.4203, 0.6395, 0.687], ["H", "2a", 0.4328, 0.6849, 0.8961], ["O", "2a", 0.2287, 0.5132, 0.4218], ["O", "2a", 0.2817, 0.296, 0.5259], ["N", "2a", 0.2048, 0.8163, 0.4278]], "relaxed_in": "r²SCAN+rVV10", "starting_structure": "a measured one from the Crystallography Open Database"}, "values": {"refractive_index_at_long_wavelengths": 1.59, "electronic_permittivity": 2.51, "refractive_index_at_589_nm": 1.6, "refractive_index_at_589_nm_by_polarisation": {"nearly perpendicular to the ab plane": 1.58, "at 7° from a": 1.59, "along b": 1.62}, "birefringence_at_long_wavelengths": 0.041, "birefringence_at_589_nm": 0.044, "abbe_number": 70, "onset_of_direct_absorption_at_1_per_μm_eV": 6.85, "onset_above_band_gap_eV": 0.13, "onset_of_direct_absorption_at_10_per_μm_eV": 7.64, "direct_absorption_at_589_nm_per_μm": 0, "efficiency_of_an_ideal_solar_cell_0.5_μm_thick_by_direct_absorption_percent": 0.0}, "ground_state": {"method": "r²SCAN+rVV10", "program": "dft", "energy_above_hull_meV_per_atom": 71, "magnetic_order": "none"}, "notes_on_the_results": {"notes": ["Every transition is moved up by 1.32 eV, which makes the least direct gap 6.77 eV, as in HSE06. The band gap in HSE06 is 6.72 eV, and without phonons nothing is absorbed between the two.", "The transition across r²SCAN+rVV10's least direct gap, at a point near k = (0.3, 0, 0.3), is weak: its Kane energy 2|p|²/m is 0.02 eV, as a mean over polarisations. The first transition at that point whose mean Kane energy is 1 eV or more lies 0.87 eV higher.", "Some polarisation reaches 1 per μm at 6.81 eV, and at 6.92 eV all of them do, a spread of 0.12 eV. The first polarisation lies at 7° from a and the last at 33° from c, 75° apart.", "Up to 14 eV, the mean ε₂, smoothed by 0.1 eV, has peaks of 2.3 at 7.8 eV, 0.44 at 8.3 eV and 0.98 at 9.3 eV."]}, "run_times": {"this_property": ["HSE06 single point with band energies (56 atoms, 12 k-points, bands at 9 k-points): 38 s on 16 vCPUs (AMD EPYC).", "r²SCAN+rVV10 single point with independent-particle optics (56 atoms, 48 k-points, 24-point k-mesh for the optics, 182 bands, k·p interpolation between the k-points): 36 s on 16 vCPUs (AMD EPYC).", "r²SCAN+rVV10 single point with independent-particle optics (56 atoms, 48 k-points, 1 k-point for the optics, 83 empty bands): 31 s on 16 vCPUs (AMD EPYC).", "Together these used 28 vCPU-minutes."]}}